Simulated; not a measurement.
{"material": "WIr on N-terminated diamond(001)", "family": "contacts to diamond", "design": {"semiconductor": "diamond", "face": "(001)", "contact": "WIr", "termination": "N"}, "name": "WIr on N-terminated diamond(001)", "semiconductor": "diamond", "semiconductor_face": "(001)", "contact": "WIr", "contact_structure": "relaxed from COD 1523681", "contact_space_group": "Pmma", "spin": "none, so any magnetic order is left out", "terminating_element": "N", "segregated_element": null, "method": "Periodic cells of alternating semiconductor and contact, each with two interfaces and its own orientation of the contact, which takes the strain. The learned potential PET-MAD chose each cell's endings and arrangement. Our DFT code then relaxed all but the semiconductor's middle in r²SCAN (PAW, 480 eV). A barrier joins r²SCAN's Fermi level to the bulk's HSE06 band edges through the electrostatic potential in that middle, with spin–orbit coupling in the valence edge. It and the interface energy are means of the cell's two interfaces. The interface energy is against the bulk semiconductor and the strained contact, whose strain energy is the learned potential's, at the chemical potentials given, which are in the middle of any range that is left free, and against the pure element for any added atoms. That with no reservoir has each cell at the potentials that favour it least, of those that the two crystals allow. A relaxation has settled once its forces are under 0.12 eV/Å and the next step promises under 0.03 eV, or once they are under 0.35 eV/Å and two steps have gained under 0.03 eV.", "check_against_measurements": {"summary": "This method failed its comparison with measurements on such contacts. Against published hole barriers of 38 contacts on bare or terminated diamond, it was 0.62 eV off (root mean square), and 0.31 eV too high on average. The difference between two contacts or terminations was 0.66 eV off, which ties with the 0.67 eV of predicting none. Compounds and interface energies are unchecked. That comparison came before terminated faces were made to keep their order, and a rerun of most of those cases was no better. The calculated gap is 5.30 eV, against a measured 5.47 (as quoted by Baumann and Nemanich, Journal of Applied Physics 83, 2072, 1998). So these values are this method's, and aren't known to be a real contact's.", "properties": {}}, "notes": ["with one cell, the barrier is that of the arrangement found, and another search could give a different one", "every interface is clean and at 0 K; the search lets the outer 3 to 4 Å of each crystal mix, which for a reactive metal can take up most or all of the contact, as that may be only 11 Å thick", "the search is short and can miss the lowest arrangement, and the barriers have no image lowering or band bending", "the k-mesh is shifted to leave out the zone's centre, so states at a band's very edge aren't sampled; a negative barrier means that the Fermi level lies in the band, and its size is rough", "VASP supplied the band edges' small steps from the k-mesh to the true extrema, and the spin–orbit shift", "each face has one terminating atom for each of its outer atoms, and the search favoured arrangements that keep that layer on it under the contact"], "electron_barrier_eV": 3.4, "hole_barrier_eV": 1.9, "hse06_band_gap_eV": 5.3, "interface_energy_J_per_m2": 3.6, "interface_energy_with_no_reservoir_J_per_m2": 3.85, "values_are": "means over the cells", "cells_without_a_result": 0, "barrier_standard_error_eV": 0.17, "barrier_standard_error_is": "from the 0.17 eV by which such a contact's cells usually scatter", "chemical_potentials_against_the_elements_eV": {"C": 0.0, "W": -0.3, "Ir": -0.3}, "cells": [{"contact_face": "(101)", "contact_strains_percent": [6.7, -1.9], "area_angstrom2": 38.0, "formula": "C108Ir16N12W20", "electron_barrier_eV": 3.4, "hole_barrier_eV": 1.9, "interface_energy_J_per_m2": 3.6, "k_mesh": [6, 4, 1], "largest_force_eV_per_angstrom": 0.288, "relaxation_settled": true, "thickest_mixed_layer_angstrom": 0.0, "contact_atoms": 36, "contact_atoms_over_3.6_angstrom_from_the_semiconductors": 28, "structure_from_the_learned_potential": {"lattice_angstrom": [[2.518, 5.035, 0.0], [-5.035, 5.035, 0.0], [0.694, -1.161, 33.084]], "species": ["W", "W", "Ir", "Ir", "Ir", "Ir", "W", "W", "W", "W", "N", "N", "N", "N", "N", "N", "C", "C", "C", "C", "C", "C", "C", "C", "C", "C", "C", "C", "C", "C", "C", "C", "C", "C", "C", "C", "C", "C", "C", "C", "C", "C", "C", "C", "C", "C", "C", "C", "C", "C", "C", "C", "C", "C", "C", "C", "C", "C", "C", "C", "C", "C", "C", "C", "C", "C", "C", "C", "C", "C", "C", "C", "C", "C", "C", "C", "C", "C", "C", "C", "C", "C", "C", "C", "C", "C", "C", "C", "C", "C", "C", "C", "C", "C", "C", "C", "C", "C", "C", "C", "C", "C", "C", "C", "C", "C", "C", "C", "C", "C", "C", "C", "C", "C", "C", "C", "C", "C", "C", "C", "C", "C", "C", "C", "N", "N", "N", "N", "N", "N", "W", "W", "W", "W", "Ir", "Ir", "Ir", "Ir", "W", "W", "W", "W", "Ir", "Ir", "Ir", "Ir", "W", "W", "W", "W", "Ir", "Ir", "Ir", "Ir", "W", "W"], "cartesian_positions_angstrom": [[-3.332, 8.189, -12.644], [-4.604, 5.661, -12.633], [0.254, 5.154, -11.627], [-0.872, 2.571, -11.516], [-3.526, 3.806, -11.152], [-2.126, 6.438, -11.098], [1.495, 3.844, -9.726], [-4.077, 6.028, -9.616], [0.018, 6.752, -9.576], [-1.34, 4.185, -9.567], [0.11, 5.034, -8.45], [2.47, 4.968, -8.386], [-2.631, 5.052, -8.312], [1.244, 2.475, -8.053], [-1.304, 2.638, -7.986], [-1.196, 7.483, -7.947], [-2.484, 7.518, -7.182], [0.0, 2.526, -7.166], [-2.52, 2.557, -7.092], [0.424, 5.034, -7.065], [2.113, 5.023, -7.048], [-2.555, 5.044, -7.046], [-2.563, 8.782, -6.241], [-0.042, 1.265, -6.247], [0.046, 3.772, -6.245], [-2.535, 6.296, -6.245], [0.068, 6.307, -6.226], [-2.511, 3.791, -6.221], [-1.244, 6.29, -5.365], [-1.28, 8.816, -5.358], [-1.236, 3.798, -5.347], [-3.794, 6.285, -5.352], [1.256, 3.724, -5.31], [-1.247, 1.296, -5.298], [-3.787, 5.026, -4.46], [-1.252, 5.047, -4.454], [-1.256, 7.554, -4.459], [1.263, 5.031, -4.434], [-1.252, 2.535, -4.434], [1.248, 2.502, -4.436], [0.0, 0.0, -3.561], [0.0, 2.518, -3.561], [0.0, 5.036, -3.561], [0.0, 7.553, -3.561], [-2.518, 5.036, -3.561], [-2.518, 7.553, -3.561], [0.0, 1.259, -2.67], [0.0, 3.777, -2.67], [0.0, 6.294, -2.67], [-2.518, 3.777, -2.67], [-2.518, 6.294, -2.67], [-2.518, 8.812, -2.67], [-1.259, 8.812, -1.78], [-3.777, 6.294, -1.78], [1.259, 3.777, -1.78], [-1.259, 1.259, -1.78], [-1.259, 3.777, -1.78], [-1.259, 6.294, -1.78], [-3.777, 5.036, -0.89], [-3.777, 7.553, -0.89], [1.259, 5.036, -0.89], [-1.259, 2.518, -0.89], [-1.259, 5.036, -0.89], [-1.259, 7.553, -0.89], [0.0, 7.553, 0.0], [-2.518, 5.036, 0.0], [-2.518, 7.553, 0.0], [0.0, 0.0, 0.0], [0.0, 2.518, 0.0], [0.0, 5.036, 0.0], [-2.518, 3.777, 0.89], [-2.518, 6.294, 0.89], [-2.518, 8.812, 0.89], [0.0, 1.259, 0.89], [0.0, 3.777, 0.89], [0.0, 6.294, 0.89], [-1.259, 1.259, 1.78], [-1.259, 3.777, 1.78], [-1.259, 6.294, 1.78], [-1.259, 8.812, 1.78], [-3.777, 6.294, 1.78], [1.259, 3.777, 1.78], [-1.259, 2.518, 2.67], [-1.259, 5.036, 2.67], [-1.259, 7.553, 2.67], [-3.777, 5.036, 2.67], [-3.777, 7.553, 2.67], [1.259, 5.036, 2.67], [0.0, 0.0, 3.561], [0.0, 2.518, 3.561], [0.0, 5.036, 3.561], [-2.518, 2.518, 3.561], [-2.518, 5.036, 3.561], [-2.518, 7.553, 3.561], [-2.518, 6.297, 4.446], [-2.524, 8.808, 4.449], [-2.514, 3.772, 4.452], [-0.002, 6.295, 4.452], [-0.005, 1.263, 4.448], [-0.001, 3.778, 4.456], [-1.254, 8.799, 5.321], [-3.782, 6.293, 5.32], [1.247, 3.781, 5.346], [-1.252, 6.295, 5.338], [1.251, 6.303, 5.35], [-1.256, 3.775, 5.358], [-3.767, 5.02, 6.178], [1.25, 2.513, 6.217], [-1.257, 7.543, 6.227], [1.26, 5.056, 6.24], [-1.257, 5.044, 6.236], [-1.273, 2.519, 6.273], [-4.998, 5.026, 7.061], [-2.524, 7.537, 7.073], [-2.532, 5.036, 7.083], [-0.017, 2.508, 7.15], [-0.003, 5.052, 7.161], [-2.537, 2.531, 7.181], [-2.485, 8.782, 7.924], [0.14, 1.221, 7.974], [-2.532, 6.277, 7.981], [0.005, 3.791, 8.026], [-2.57, 3.836, 8.022], [-0.131, 6.321, 8.135], [-3.737, 6.361, 8.767], [1.33, 3.843, 8.798], [-1.408, 6.292, 8.793], [-1.326, 8.883, 8.809], [-1.259, 3.805, 8.902], [0.599, 6.27, 9.441], [-0.106, 0.308, 9.944], [1.267, 2.613, 10.466], [-0.938, 5.28, 10.51], [-1.847, 2.857, 10.691], [-3.018, 5.444, 11.819], [-1.676, 8.028, 11.843], [-0.375, 1.661, 12.348], [0.86, 4.29, 12.367], [-0.524, 6.295, 13.411], [-1.683, 3.746, 13.449], [-4.455, 4.654, 13.99], [-3.222, 7.181, 13.943], [0.567, 4.263, 15.079], [-0.693, 1.745, 15.066], [-2.061, 5.313, 15.533], [-0.794, 7.826, 15.535], [-3.396, 7.384, 16.666], [-4.648, 4.873, 16.697], [0.256, 5.868, 17.159], [-1.008, 3.351, 17.19], [-2.331, 5.434, 18.331], [-1.079, 7.955, 18.325], [0.078, 1.431, 18.795], [1.336, 3.941, 18.766], [-1.233, 3.512, 19.906], [0.081, 6.046, 19.823]]}, "structure_relaxed_in_r2scan": {"lattice_angstrom": [[2.518, 5.035, 0.0], [-5.035, 5.035, 0.0], [0.733, -1.197, 33.088]], "species": ["W", "W", "Ir", "Ir", "Ir", "Ir", "W", "W", "W", "W", "N", "N", "N", "N", "N", "N", "C", "C", "C", "C", "C", "C", "C", "C", "C", "C", "C", "C", "C", "C", "C", "C", "C", "C", "C", "C", "C", "C", "C", "C", "C", "C", "C", "C", "C", "C", "C", "C", "C", "C", "C", "C", "C", "C", "C", "C", "C", "C", "C", "C", "C", "C", "C", "C", "C", "C", "C", "C", "C", "C", "C", "C", "C", "C", "C", "C", "C", "C", "C", "C", "C", "C", "C", "C", "C", "C", "C", "C", "C", "C", "C", "C", "C", "C", "C", "C", "C", "C", "C", "C", "C", "C", "C", "C", "C", "C", "C", "C", "C", "C", "C", "C", "C", "C", "C", "C", "C", "C", "C", "C", "C", "C", "C", "C", "N", "N", "N", "N", "N", "N", "W", "W", "W", "W", "Ir", "Ir", "Ir", "Ir", "W", "W", "W", "W", "Ir", "Ir", "Ir", "Ir", "W", "W", "W", "W", "Ir", "Ir", "Ir", "Ir", "W", "W"], "cartesian_positions_angstrom": [[-3.342, 8.119, -12.638], [-4.579, 5.603, -12.609], [0.313, 5.141, -11.608], [-0.862, 2.577, -11.465], [-3.48, 3.734, -11.129], [-2.077, 6.409, -11.111], [1.601, 3.802, -9.78], [-4.024, 6.014, -9.64], [0.004, 6.699, -9.557], [-1.373, 4.205, -9.569], [0.092, 5.0, -8.448], [2.47, 4.994, -8.412], [-2.659, 5.058, -8.312], [1.246, 2.475, -8.056], [-1.301, 2.641, -7.996], [-1.198, 7.484, -7.946], [-2.493, 7.512, -7.177], [-0.01, 2.529, -7.173], [-2.518, 2.554, -7.092], [0.425, 5.028, -7.069], [2.111, 5.027, -7.063], [-2.56, 5.045, -7.045], [-2.554, 8.787, -6.256], [-0.043, 1.269, -6.252], [0.041, 3.771, -6.246], [-2.544, 6.295, -6.239], [0.056, 6.304, -6.231], [-2.503, 3.791, -6.222], [-1.248, 6.284, -5.359], [-1.272, 8.829, -5.36], [-1.242, 3.788, -5.346], [-3.8, 6.297, -5.353], [1.26, 3.726, -5.322], [-1.252, 1.29, -5.306], [-3.787, 5.039, -4.46], [-1.252, 5.036, -4.457], [-1.261, 7.558, -4.467], [1.263, 5.026, -4.445], [-1.251, 2.528, -4.438], [1.251, 2.507, -4.438], [0.0, 0.0, -3.561], [0.0, 2.518, -3.561], [0.0, 5.036, -3.561], [0.0, 7.553, -3.561], [-2.518, 5.036, -3.561], [-2.518, 7.553, -3.561], [0.0, 1.259, -2.67], [0.0, 3.777, -2.67], [0.0, 6.294, -2.67], [-2.518, 3.777, -2.67], [-2.518, 6.294, -2.67], [-2.518, 8.812, -2.67], [-1.259, 8.812, -1.78], [-3.777, 6.294, -1.78], [1.259, 3.777, -1.78], [-1.259, 1.259, -1.78], [-1.259, 3.777, -1.78], [-1.259, 6.294, -1.78], [-3.777, 5.036, -0.89], [-3.777, 7.553, -0.89], [1.259, 5.036, -0.89], [-1.259, 2.518, -0.89], [-1.259, 5.036, -0.89], [-1.259, 7.553, -0.89], [0.0, 7.553, 0.0], [-2.518, 5.036, 0.0], [-2.518, 7.553, 0.0], [0.0, 0.0, 0.0], [0.0, 2.518, 0.0], [0.0, 5.036, 0.0], [-2.518, 3.777, 0.89], [-2.518, 6.294, 0.89], [-2.518, 8.812, 0.89], [0.0, 1.259, 0.89], [0.0, 3.777, 0.89], [0.0, 6.294, 0.89], [-1.259, 1.259, 1.78], [-1.259, 3.777, 1.78], [-1.259, 6.294, 1.78], [-1.259, 8.812, 1.78], [-3.777, 6.294, 1.78], [1.259, 3.777, 1.78], [-1.259, 2.518, 2.67], [-1.259, 5.036, 2.67], [-1.259, 7.553, 2.67], [-3.777, 5.036, 2.67], [-3.777, 7.553, 2.67], [1.259, 5.036, 2.67], [0.0, 0.0, 3.561], [0.0, 2.518, 3.561], [0.0, 5.036, 3.561], [-2.518, 2.518, 3.561], [-2.518, 5.036, 3.561], [-2.518, 7.553, 3.561], [-2.513, 6.297, 4.448], [-2.52, 8.811, 4.448], [-2.514, 3.772, 4.449], [0.0, 6.296, 4.453], [-0.006, 1.261, 4.452], [-0.006, 3.776, 4.454], [-1.251, 8.799, 5.323], [-3.78, 6.293, 5.323], [1.246, 3.784, 5.34], [-1.248, 6.296, 5.345], [1.249, 6.308, 5.356], [-1.258, 3.774, 5.358], [-3.769, 5.017, 6.184], [1.24, 2.519, 6.216], [-1.256, 7.548, 6.235], [1.256, 5.055, 6.241], [-1.248, 5.039, 6.242], [-1.263, 2.524, 6.279], [-5.006, 5.023, 7.059], [-2.537, 7.539, 7.065], [-2.522, 5.031, 7.09], [-0.017, 2.51, 7.17], [0.002, 5.057, 7.174], [-2.521, 2.538, 7.187], [-2.488, 8.778, 7.916], [0.132, 1.203, 7.972], [-2.537, 6.274, 7.961], [0.003, 3.797, 8.054], [-2.559, 3.836, 8.048], [-0.137, 6.337, 8.132], [-3.74, 6.332, 8.745], [1.326, 3.821, 8.814], [-1.421, 6.346, 8.784], [-1.332, 8.868, 8.815], [-1.23, 3.837, 8.951], [0.595, 6.282, 9.427], [-0.114, 0.262, 9.927], [1.456, 2.509, 10.463], [-0.93, 5.452, 10.543], [-1.669, 2.807, 10.742], [-3.013, 5.252, 11.776], [-1.6, 7.945, 11.86], [-0.281, 1.546, 12.359], [0.849, 4.172, 12.253], [-0.494, 6.179, 13.404], [-1.648, 3.66, 13.484], [-4.42, 4.57, 14.043], [-3.166, 7.106, 13.956], [0.616, 4.189, 15.039], [-0.643, 1.663, 15.062], [-2.003, 5.208, 15.545], [-0.735, 7.711, 15.546], [-3.352, 7.276, 16.646], [-4.593, 4.762, 16.68], [0.316, 5.786, 17.183], [-0.954, 3.272, 17.214], [-2.276, 5.348, 18.338], [-1.03, 7.874, 18.34], [0.131, 1.308, 18.826], [1.393, 3.83, 18.778], [-1.127, 3.417, 19.895], [0.134, 5.95, 19.804]]}}], "notes_on_the_results": {"notes": ["the search could add or remove atoms at the chemical potentials given, as if from a reservoir, and the interface energy includes what that gained; had the two crystals been their only source, with pure elements left over, the same cells would give 3.85 J/m², or less if those elements reacted in turn"]}, "run_times": ["structure search with the learned potential PET-MAD, 2 runs (112 to 156 atoms): 1,138 to 1,251 s each on 16 vCPUs (AMD EPYC).", "r²SCAN relaxation in our DFT code (156 atoms): 446 s on 16 vCPUs (AMD EPYC).", "r²SCAN single point in our DFT code (156 atoms): 490 s on 16 vCPUs (AMD EPYC)."]}